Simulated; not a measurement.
{"material": "amorphous Si₅₆Mg₃₈Al₆ oxide", "nominal_atomic_percent": {"Al": 2.32, "Mg": 14.67, "O": 61.39, "Si": 21.62}, "how_its_cells_were_made": "The learned potential PET-MAD-S 1.6 cooled 6 melts of about 101 atoms (starting temperature 3700 to 4100 K) at 82 to 91 K/ps, with its pressure corrected to DFT's, to 45% of their starting temperature, and then to 300 K in a few ps. VASP, in r²SCAN+rVV10 without spin, then relaxed each glass's atoms and volume at 0 K. Springs kept the hot anions from pairing. So fast a quench leaves more disorder than a real glass has, and the composition may really crystallise or unmix.", "cell": "Number 5 of 6. One cell's values scatter about the glass's.", "atoms_in_the_cell": {"Al": 2, "Mg": 15, "O": 62, "Si": 22}, "structure": {"method": "A learned potential's quench, last relaxed in r²SCAN+rVV10 by our DFT code.", "cubic_cell_side_angstrom": 10.665, "positions_angstrom": {"Al": [[7.57, 4.92, 10.0], [1.98, 3.21, 8.51]], "Mg": [[3.73, 7.25, 6.29], [6.47, 8.27, 0.71], [4.5, 3.97, 9.46], [9.7, 5.87, 4.89], [2.16, 6.13, 3.84], [0.35, 0.93, 2.52], [1.18, 0.95, 5.47], [5.17, 0.04, 2.58], [0.19, 6.56, 10.12], [6.08, 5.53, 4.14], [3.5, 7.08, 9.4], [9.31, 8.68, 0.85], [7.1, 2.59, 8.1], [6.66, 1.66, 4.74], [5.79, 3.21, 2.07]], "O": [[10.47, 2.04, 6.14], [3.99, 9.63, 4.17], [6.3, 4.08, 0.4], [2.9, 10.36, 6.49], [6.79, 6.4, 0.22], [2.66, 3.35, 10.16], [4.51, 1.9, 2.76], [7.87, 6.32, 4.1], [7.46, 9.22, 7.54], [0.39, 5.62, 3.36], [2.92, 9.72, 0.89], [9.45, 10.52, 8.6], [5.1, 8.9, 6.44], [0.02, 8.89, 6.99], [3.67, 3.26, 4.82], [0.06, 6.3, 6.41], [4.78, 7.11, 4.46], [9.37, 10.56, 1.61], [0.98, 2.04, 1.11], [0.51, 4.07, 8.71], [0.77, 4.73, 0.85], [2.23, 7.57, 7.51], [2.71, 3.71, 2.27], [5.24, 0.19, 0.44], [5.28, 8.75, 2.21], [9.09, 2.01, 2.84], [7.25, 1.61, 0.88], [5.29, 5.28, 2.38], [1.41, 10.07, 8.82], [3.03, 7.55, 2.59], [9.16, 5.64, 9.4], [10.31, 8.35, 9.67], [2.02, 1.67, 7.73], [9.3, 3.88, 4.65], [4.75, 8.46, 10.1], [7.27, 8.75, 4.9], [7.08, 0.65, 9.01], [8.47, 3.33, 9.4], [7.01, 0.49, 3.15], [0.88, 8.77, 2.29], [0.3, 10.38, 4.21], [9.7, 8.03, 4.11], [3.8, 0.02, 9.04], [7.85, 8.32, 2.23], [5.38, 4.76, 6.04], [4.59, 6.45, 7.86], [9.03, 4.51, 2.07], [6.99, 3.43, 3.57], [2.89, 5.59, 5.53], [9.13, 4.21, 7.09], [3.38, 3.9, 7.57], [5.22, 0.81, 5.64], [6.87, 6.84, 6.69], [6.49, 4.72, 8.45], [7.76, 9.18, 10.26], [4.25, 5.61, 10.53], [1.96, 1.6, 3.78], [5.49, 2.34, 9.44], [7.75, 2.26, 6.23], [9.98, 6.8, 1.18], [1.99, 7.37, 0.1], [1.46, 7.99, 4.91]], "Si": [[5.54, 5.5, 0.81], [3.73, 4.33, 6.03], [3.16, 2.57, 3.4], [6.25, 1.23, 10.29], [0.93, 7.6, 6.55], [0.42, 8.85, 3.9], [1.76, 3.39, 0.91], [2.55, 0.21, 8.05], [9.59, 4.26, 8.64], [8.09, 7.89, 3.72], [4.1, 9.87, 10.41], [6.71, 8.44, 6.38], [8.58, 3.51, 3.24], [5.9, 5.72, 7.34], [8.17, 0.84, 2.07], [7.96, 9.95, 8.89], [9.22, 2.96, 6.05], [4.36, 8.19, 3.37], [10.38, 5.45, 1.91], [10.63, 9.41, 8.54], [4.35, 10.19, 5.7], [2.17, 8.32, 1.36]]}}, "density": {"method": "The volume that VASP's r²SCAN+rVV10 gave after the learned potential's quench.", "known_error": "It was 4% from the measured density (root mean square) in 45 oxide glasses and dense films.", "g_per_cm3": 2.78}, "thermal_conductivity": {"method": "Calculated by the harmonic theory of Allen and Feldman, in r²SCAN+rVV10 without spin, by our plane-wave PAW DFT code. That relaxed the cell's atoms again at its volume, to 0.003 eV/Å, and found its force constants by perturbation theory, at 500 eV and Γ. They were interpolated to 4×4×4 wavevectors, with the long-ranged forces of the Born charges. A mode's diffusivity sums its couplings to the others by the heat flux, and we gave that sum's delta function a Gaussian's standard deviation of 1.4 meV, which is four spacings of the lower half of the modes. The modes have Bose–Einstein statistics, and the structure is frozen at every temperature. Anharmonicity, the long free paths of sound waves, any electrons' heat and a film's interfaces are left out.", "known_error": "It usually reads low, and it failed its check on films. For about 55 bulk oxide glasses at room temperature, it gave a median 0.8 of the measured value, and 0.65 to 1.1 for eight in ten. About a quarter of those were measured as diffusivities, which we multiplied by our own heat capacities. For 19 oxide and nitride films the median was 0.8 too, but that range was 0.5 to 1.6, and it predicted the changes between one laboratory's films no better than assuming none. In–Zn and In–Ga–Zn oxides read 0.45 to 0.75, and no oxide of Hf or Zr could be checked. Other temperatures are nearly unchecked, and the cold values can be much lower still, as Si₃N₄'s was at 100 K.", "at_300_k_w_per_m_k": 1.1, "along_x_y_and_z_at_300_k_w_per_m_k": [1.16, 0.962, 1.18], "by_temperature_w_per_m_k": {"100 K": 0.517, "150 K": 0.749, "200 K": 0.909, "250 K": 1.02, "300 K": 1.1, "400 K": 1.2, "500 K": 1.27, "600 K": 1.31}}, "dielectric_response": {"method": "Perturbation theory in r²SCAN+rVV10 by our DFT code, on a shifted 2×2×2 mesh, with the ions' part from the harmonic modes at Γ. One soft mode can dominate that part in a cell.", "known_error": "These weren't themselves checked against measurements. In 356 oxide cells both constants were a median 2% above those of a method in VASP, whose static constant erred by about 25% against measured oxides. That one was 1.6 to 1.8 times too high for five of nine films with much La or Zr, and only 0.4 to 0.6 of the four highest measured constants, those of Nb₂O₅, SrTa₂O₆, LaLuO₃ and a bismuth borate.", "electronic_dielectric_constant": 2.54, "static_dielectric_constant": 7.4, "mean_born_charges_e": {"Al": 2.79, "Mg": 2.07, "O": -1.69, "Si": 3.1}}, "run_times": ["r²SCAN+rVV10 relaxation, perturbation theory with a field and Allen–Feldman sums in our DFT code (101 atoms): 512 s on 16 vCPUs (AMD EPYC)."]}